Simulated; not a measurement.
{"formula": "La4YIn", "space_group": "P2_1/m", "property": "magnetic ground state among collinear orders", "method": {"name": "r²SCAN", "program": "dft", "known_error": "On metals with no moment on V to Ni or in an f shell in our tests, it told rightly whether a magnet has a net moment or is an antiferromagnet in 4 of 7, gave moments to 7 of 18 that have no magnetic order, and made weak magnets' moments several times too large. Its competing phases and elements may have used any of our builds. Put on one zero, their energies agreed within 0.13 meV per atom in nine of ten, but about one magnetic run in fifty ended in another state."}, "notes": ["The moments are spins alone, and a site's is that within a sphere whose radius is about 0.4 of its atom's shortest bond.", "A label such as La2 counts that element's sites, in the structure's order."], "caution": "Some of these results are doubtful; see the notes after them.", "values": {"magnetic_order": "antiferromagnetic", "kind_of_order_is_decided_in_this_method": true, "net_moment_μB_per_formula_unit": 0.0, "site_moments_μB": {"La2": [0.07, -0.07], "La3": [0.11, -0.11], "Y": [0.09, -0.09], "In": [0.01, -0.01]}, "list_of_orders": [{"order": "the ground state's order (spins opposed in none of the La3–La3 pairs at 3.31 Å, none of the La3–Y pairs at 3.59 Å, all of the La2–La2 pairs at 3.60 Å and none of the La2–Y pairs at 5.06 Å)", "energy_meV_per_magnetic_atom": -2.5}, {"order": "spins opposed in all of the La3–La3 pairs at 3.31 Å, all of the La3–Y pairs at 3.59 Å, all of the La2–La2 pairs at 3.60 Å and none of the La2–Y pairs at 5.06 Å", "energy_meV_per_magnetic_atom": -1.3}, {"order": "spins opposed in none of the La3–La3 pairs at 3.31 Å, all of the La3–Y pairs at 3.59 Å, none of the La2–La2 pairs at 3.60 Å and all of the La2–Y pairs at 5.06 Å", "energy_meV_per_magnetic_atom": -0.3}, {"order": "parallel spins", "energy_meV_per_magnetic_atom": 0}]}, "structure": {"cell": {"a": 6.36, "b": 7.134, "c": 9.18, "beta": 105.53}, "sites": [["La", "2a", 0, 0, 0], ["La", "2e", 0.4647, 0.25, 0.0073], ["La", "4f", 0.2129, 0.5018, 0.6503], ["Y", "2e", 0.6933, 0.25, 0.6664], ["In", "2e", 0.2854, 0.25, 0.3434]], "relaxed_in": "r²SCAN", "starting_structure": "a calculated one from the Alexandria database"}, "ground_state": {"method": "r²SCAN", "program": "dft", "energy_above_hull_meV_per_atom": null}, "notes_on_the_results": {"notes": ["By their coarse meshes of k-points, the list's energies can be several meV off.", "Spins are parallel out to 3.54 Å, and opposed in all of the La2–La2 pairs at 3.60 Å and in half of the La2–La3 pairs at 3.71 Å. Each spin is spread over several atoms or lies between them. The spin density's absolute value adds up to 1.27 μB per formula unit, and the moments within atomic spheres, without their signs, to 0.37. The state that counts as parallel spins has a net moment of 0.81 μB per formula unit. DFT often gives a metal weak moments that the real one lacks, so this one's may not be real.", "This is the lowest state found from 21 collinear starts. The list's distances and energies, per magnetic atom, are from rougher runs with fewer k-points, on the structure relaxed from parallel spins. With the full k-points, and relaxed only where that promised a gain, this state lies 2.6 meV per magnetic atom below parallel spins. Relaxing this order promised next to no gain, so its structure is the one to which the parallel start relaxed. The list leaves out the starts that lost their opposed spins, or that were compared only on other k-points, and some higher states. The atoms that count as magnetic here are 3/4 of the La and all of the Y."]}}